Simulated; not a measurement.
{"material": "amorphous SiO₂/largely crystalline HfO₂ with an oxide layer of 75% Be and 25% Sr", "family": "dipole layers between amorphous silica and largely crystalline hafnia", "design": {"dopant": "Be", "codopant": "Sr", "share": 25}, "added_cations_1e14_per_cm2": {"Be": 5.44, "Sr": 1.81}, "method": "Learned potentials made this structure. NEP89 quenched the two films, and PET-MAD relaxed them, and then, with every mass set to 25 u, melted the middle of the stack at 5000 K, held it at 3200 K for 4.5 ps, cooled it to 1400 K in 9 ps and then to 100 K, and relaxed it. r²SCAN at 500 eV (PAW, Γ point, dipole correction) then relaxed it for up to 12 steps, towards 0.12 eV/Å. Atoms tagged 0 stayed where the potentials put them, and those tagged 2 moved as one body. The undoped stacks' and crystalline oxides' values were calculated beforehand in the DFT code, with the same PAW files. A threshold shift is the vacuum step of a blank, which is the same stack with a layer of HfO₂, less this stack's.", "check_against_measurements": "This method missed its check: for six elements, differences between mean shifts were 0.32 V off, where 0.25 was allowed and predicting no change gives 0.44. That supports a large change's direction, and not its size. The other quantities are unchecked. No measured shift was compared for Be. Measured with Sr alone, in other stacks: the most negative of five caps of unknown dose (Kirsch et al., Applied Physics Letters, 2008), whose shifts were 0.25 to 0.6 V in size (Sivasubramani et al., VLSI Symposium 2007).", "limits": "There is no silicon channel, gate metal or fixed charge, and the layer was put at the interface by hand. The potentials have no explicit long-range electrostatics. PET-MAD's energies favour large dipoles more than r²SCAN's do, so it probably exaggerates differences between layers. The slab's free faces can set its gap. The melt's height is fixed by an assumed volume for each oxide, which the added thickness mostly repeats.", "note": "This is one small glass. Its step scatters from glass to glass by 0.6 to 1.2 V, depending on the layer, so only the mean of many is a prediction. A state's shares are as the DFT code divides it among the atoms, and another division would give other shares.", "zero_of_the_shifts": "The blank only adds HfO₂ to HfO₂, which should shift nothing, yet its vacuum step lies 0.26 ± 0.05 V from that of the stack with no layer, for an unknown cause. So the zero of these shifts is unsure by about that much, and those from the blank were mostly more negative than the measured ones.", "threshold_shift_of_all_cells_V": {"mean": -0.321, "standard_error": 0.072, "cells": 128, "mean_from_the_stack_with_no_layer": -0.056}, "r2SCAN": {"vacuum_step_hafnia_less_silica_eV": -0.521, "slab_gap_eV": 4.106, "highest_filled_state_shares": {"Si": 0.0, "O": 0.96, "Hf": 0.04, "Be": 0.0, "Sr": 0.0}, "lowest_empty_state_shares": {"Si": 0.0, "O": 0.48, "Hf": 0.52, "Be": 0.0, "Sr": 0.0}, "threshold_shift_V": -1.332, "largest_force_left_eV_per_angstrom": 0.083, "dopants": {"Be": {"effective_coordination_number": 3.25, "oxygen_bond_angstrom": 1.573, "share_of_its_oxygens_on_Si": 0.33, "share_of_its_oxygens_on_Hf": 0.8}, "Sr": {"effective_coordination_number": 6.29, "oxygen_bond_angstrom": 2.599, "share_of_its_oxygens_on_Si": 0.33, "share_of_its_oxygens_on_Hf": 0.73}}, "Si_O_Si_bridges": 44, "oxygens_on_one_Si": 8, "O_O_bonds": 0}, "structure_from_the_learned_potentials": {"cell_angstrom": [10.5, 10.5, 28.0], "elements": "Si Si Si O O O O O Si O O O O O O O O O Si O Si O O O Si O O O O O Si O Si O O Si Si O Si Si Si O O O Si O O O Si O O Si O Si Si O O O O O O O O Si O O O Si Si O Si Si Hf O O Hf Hf O Hf O O O O O O Hf O Hf O Hf Hf O O Hf Hf O O O O Hf O O Hf O O O O Hf Hf Hf O Hf O O O O O Hf O O O O O Hf O Hf Hf O Hf O O O Hf O Hf O O O O O Hf O O O O Be O Sr O O Be O Sr O Be Be Be O O Be", "tags": "1010001100100101101101001010101101011000111101100110110100011001010110001221222122211212222212121222111211211122111121211121212211112222212111211111111111111111", "positions_angstrom": [[5.397, 7.953, 11.576], [5.356, 6.507, 5.926], [5.61, 1.522, 9.274], [4.18, 5.397, 5.765], [1.628, 4.806, 5.694], [1.114, 8.47, 7.86], [4.619, 2.057, 10.426], [5.264, 3.705, 12.277], [8.049, 5.33, 6.138], [6.78, 2.412, 8.591], [0.651, 1.57, 13.288], [6.089, 2.103, 6.074], [2.906, 4.525, 7.99], [3.109, 2.128, 12.552], [0.042, 10.028, 6.062], [7.957, 2.87, 11.057], [5.98, 6.381, 11.824], [6.75, 5.894, 5.333], [3.132, 5.528, 9.225], [6.518, 8.952, 12.302], [1.043, 8.726, 6.268], [5.357, 8.095, 9.939], [2.514, 9.02, 5.709], [9.442, 9.755, 8.394], [0.195, 1.775, 9.618], [4.476, 9.098, 7.612], [4.094, 8.23, 12.421], [7.927, 3.803, 6.646], [1.486, 7.417, 12.145], [8.487, 1.21, 6.843], [9.066, 4.0, 10.689], [1.44, 1.436, 10.607], [0.017, 8.71, 9.018], [2.154, 10.124, 12.345], [3.513, 2.834, 6.052], [1.792, 1.226, 12.199], [8.024, 1.219, 10.961], [0.571, 7.324, 5.608], [4.574, 1.642, 6.426], [4.758, 7.742, 8.446], [4.642, 2.198, 12.034], [9.389, 0.966, 10.126], [6.679, 0.601, 10.176], [5.447, 1.002, 12.78], [0.358, 5.767, 6.047], [10.365, 3.328, 9.953], [0.906, 9.176, 10.254], [5.62, 6.753, 7.509], [9.351, 6.058, 8.572], [9.364, 4.971, 11.935], [8.584, 5.046, 9.554], [4.083, 9.208, 6.032], [4.502, 5.08, 10.027], [2.017, 5.891, 11.926], [9.804, 0.37, 7.266], [9.688, 7.377, 9.473], [4.896, 7.964, 5.307], [0.142, 5.61, 7.668], [4.504, 1.344, 8.03], [8.204, 0.572, 12.407], [1.924, 5.53, 10.331], [0.369, 1.413, 7.97], [4.37, 0.25, 5.608], [4.884, 5.144, 11.616], [9.456, 5.36, 5.311], [1.239, 5.012, 13.037], [3.315, 7.041, 8.613], [1.129, 8.976, 11.838], [6.072, 10.139, 13.429], [8.207, 6.273, 7.458], [3.06, 4.377, 6.366], [7.349, 2.369, 7.055], [6.331, 10.25, 16.434], [9.825, 5.206, 22.637], [6.328, 8.013, 22.692], [8.031, 7.292, 18.174], [1.078, 9.164, 22.261], [9.827, 10.456, 22.638], [8.075, 3.913, 22.266], [6.239, 1.929, 16.623], [1.077, 7.694, 20.871], [1.075, 5.17, 20.679], [2.825, 5.206, 22.632], [0.528, 7.539, 15.967], [7.207, 0.02, 14.56], [2.827, 1.33, 21.162], [3.792, 2.519, 16.301], [8.078, 9.163, 22.265], [6.323, 2.763, 22.693], [6.326, 1.327, 21.168], [1.076, 3.914, 22.26], [8.074, 2.442, 20.879], [5.795, 3.919, 17.996], [2.827, 6.58, 21.162], [7.834, 2.119, 18.174], [4.585, 10.419, 20.68], [9.935, 6.42, 18.98], [2.827, 8.016, 22.688], [4.582, 5.17, 20.681], [4.577, 3.914, 22.263], [3.352, 3.895, 18.634], [2.991, 7.187, 18.896], [10.202, 10.462, 17.58], [8.077, 7.693, 20.876], [9.591, 8.671, 18.048], [8.856, 3.582, 17.247], [8.076, 5.167, 20.682], [0.925, 7.372, 17.972], [8.686, 4.561, 15.553], [4.448, 2.195, 18.233], [4.579, 7.694, 20.874], [9.824, 1.328, 21.165], [4.556, 10.259, 17.497], [6.894, 4.362, 14.866], [1.603, 9.405, 17.972], [8.542, 6.428, 16.466], [8.076, 10.418, 20.683], [5.401, 3.864, 15.995], [6.326, 5.204, 22.64], [9.804, 1.526, 18.868], [10.211, 9.221, 12.535], [3.562, 4.681, 15.051], [1.075, 10.419, 20.678], [9.297, 10.289, 14.01], [9.83, 8.015, 22.688], [3.383, 9.602, 18.85], [4.58, 9.164, 22.263], [1.074, 2.443, 20.871], [1.493, 5.894, 15.131], [1.601, 5.625, 17.095], [6.87, 8.599, 17.273], [1.288, 3.524, 15.396], [6.328, 6.577, 21.166], [4.577, 2.444, 20.873], [9.826, 6.579, 21.164], [6.327, 10.454, 22.641], [2.828, 10.456, 22.631], [8.152, 0.402, 17.252], [2.824, 2.766, 22.686], [6.181, 1.463, 19.124], [4.542, 5.553, 18.546], [10.308, 0.34, 15.662], [9.827, 2.765, 22.69], [2.92, 1.089, 19.055], [9.921, 5.933, 14.431], [3.973, 8.339, 13.97], [5.031, 9.432, 14.523], [8.627, 7.277, 12.384], [4.999, 5.892, 16.593], [8.849, 8.451, 14.554], [4.061, 6.119, 15.426], [9.621, 3.477, 14.134], [0.82, 3.803, 18.553], [3.553, 5.659, 12.349], [0.443, 2.719, 14.352], [9.522, 7.324, 15.386], [2.779, 3.413, 15.564], [6.308, 6.522, 19.051], [3.188, 7.219, 14.826], [10.146, 4.727, 13.243]]}, "structure_after_r2SCAN": {"cell_angstrom": [10.5, 10.5, 28.0], "elements": "Si Si Si O O O O O Si O O O O O O O O O Si O Si O O O Si O O O O O Si O Si O O Si Si O Si Si Si O O O Si O O O Si O O Si O Si Si O O O O O O O O Si O O O Si Si O Si Si Hf O O Hf Hf O Hf O O O O O O Hf O Hf O Hf Hf O O Hf Hf O O O O Hf O O Hf O O O O Hf Hf Hf O Hf O O O O O Hf O O O O O Hf O Hf Hf O Hf O O O Hf O Hf O O O O O Hf O O O O Be O Sr O O Be O Sr O Be Be Be O O Be", "tags": "1010001100100101101101001010101101011000111101100110110100011001010110001221222122211212222212121222111211211122111121211121212211112222212111211111111111111111", "positions_angstrom": [[5.323, 7.96, 11.546], [5.356, 6.507, 5.926], [5.593, 1.537, 9.264], [4.18, 5.397, 5.765], [1.628, 4.806, 5.694], [1.114, 8.47, 7.86], [4.6, 2.107, 10.388], [5.19, 3.724, 12.273], [8.049, 5.33, 6.138], [6.78, 2.412, 8.591], [0.568, 1.606, 13.238], [6.089, 2.103, 6.074], [2.906, 4.525, 7.99], [3.043, 2.152, 12.51], [0.042, 10.028, 6.062], [7.892, 2.864, 11.008], [5.9, 6.396, 11.829], [6.75, 5.894, 5.333], [3.105, 5.535, 9.22], [6.423, 8.966, 12.264], [1.043, 8.726, 6.268], [5.366, 8.097, 9.916], [2.514, 9.02, 5.709], [9.442, 9.755, 8.394], [0.163, 1.778, 9.607], [4.476, 9.098, 7.612], [3.985, 8.245, 12.32], [7.927, 3.803, 6.646], [1.411, 7.421, 12.117], [8.487, 1.21, 6.843], [8.999, 3.99, 10.638], [1.401, 1.432, 10.592], [0.017, 8.71, 9.018], [2.085, 10.138, 12.365], [3.513, 2.834, 6.052], [1.726, 1.24, 12.192], [7.972, 1.219, 10.909], [0.571, 7.324, 5.608], [4.574, 1.642, 6.426], [4.758, 7.742, 8.446], [4.571, 2.228, 11.994], [9.345, 0.973, 10.086], [6.634, 0.579, 10.133], [5.368, 1.018, 12.7], [0.358, 5.767, 6.047], [10.317, 3.326, 9.932], [0.895, 9.193, 10.248], [5.62, 6.753, 7.509], [9.351, 6.058, 8.572], [9.266, 4.995, 11.852], [8.54, 5.026, 9.489], [4.083, 9.208, 6.032], [4.466, 5.085, 10.023], [1.932, 5.894, 11.889], [9.804, 0.37, 7.266], [9.687, 7.373, 9.472], [4.896, 7.964, 5.307], [0.142, 5.61, 7.668], [4.504, 1.344, 8.03], [8.131, 0.56, 12.34], [1.87, 5.543, 10.29], [0.369, 1.413, 7.97], [4.37, 0.25, 5.608], [4.813, 5.158, 11.615], [9.456, 5.36, 5.311], [1.108, 5.014, 12.957], [3.315, 7.041, 8.613], [1.07, 8.987, 11.838], [5.946, 10.15, 13.359], [8.207, 6.273, 7.458], [3.06, 4.377, 6.366], [7.349, 2.369, 7.055], [6.066, 10.291, 16.306], [9.453, 5.228, 22.407], [5.956, 8.035, 22.462], [7.708, 7.29, 18.0], [0.706, 9.186, 22.031], [9.455, 10.478, 22.408], [7.704, 3.935, 22.036], [6.001, 1.98, 16.416], [0.705, 7.716, 20.641], [0.703, 5.192, 20.449], [2.454, 5.228, 22.402], [0.272, 7.593, 15.834], [7.063, 0.031, 14.487], [2.455, 1.352, 20.932], [3.557, 2.514, 16.052], [7.707, 9.185, 22.036], [5.952, 2.785, 22.463], [5.954, 1.349, 20.938], [0.704, 3.936, 22.031], [7.702, 2.464, 20.649], [5.471, 3.928, 17.825], [2.456, 6.602, 20.933], [7.513, 2.171, 18.014], [4.213, 10.441, 20.45], [9.58, 6.422, 18.778], [2.456, 8.038, 22.458], [4.21, 5.192, 20.451], [4.205, 3.936, 22.033], [3.014, 3.9, 18.371], [2.665, 7.247, 18.699], [9.896, 10.491, 17.49], [7.705, 7.715, 20.647], [9.268, 8.693, 17.905], [8.564, 3.611, 17.069], [7.704, 5.189, 20.452], [0.602, 7.418, 17.849], [8.447, 4.577, 15.378], [4.109, 2.196, 18.002], [4.207, 7.716, 20.644], [9.452, 1.35, 20.935], [4.248, 10.306, 17.304], [6.667, 4.394, 14.69], [1.282, 9.431, 17.795], [8.281, 6.443, 16.288], [7.704, 10.44, 20.453], [5.163, 3.881, 15.809], [5.954, 5.226, 22.41], [9.481, 1.584, 18.716], [10.141, 9.221, 12.506], [3.301, 4.729, 14.916], [0.703, 10.441, 20.449], [9.138, 10.265, 13.949], [9.458, 8.037, 22.459], [3.073, 9.621, 18.639], [4.208, 9.186, 22.033], [0.702, 2.465, 20.642], [1.274, 5.96, 15.039], [1.344, 5.691, 16.987], [6.586, 8.628, 17.108], [1.043, 3.573, 15.333], [5.956, 6.599, 20.936], [4.205, 2.466, 20.643], [9.454, 6.601, 20.934], [5.955, 10.476, 22.412], [2.456, 10.478, 22.401], [7.865, 0.44, 17.132], [2.453, 2.788, 22.457], [5.836, 1.473, 18.895], [4.2, 5.561, 18.322], [10.077, 0.411, 15.586], [9.455, 2.787, 22.46], [2.572, 1.108, 18.827], [9.734, 5.942, 14.304], [3.795, 8.389, 13.866], [4.856, 9.478, 14.418], [8.535, 7.288, 12.272], [4.779, 5.928, 16.402], [8.629, 8.435, 14.423], [3.843, 6.152, 15.247], [9.432, 3.475, 13.995], [0.488, 3.8, 18.33], [3.467, 5.663, 12.321], [0.241, 2.724, 14.29], [9.28, 7.319, 15.271], [2.538, 3.451, 15.405], [5.953, 6.544, 18.839], [2.985, 7.284, 14.694], [10.017, 4.735, 13.166]]}, "run_times": ["melt and quench of 2 cells with the learned potential PET-MAD, 64 runs (160 atoms): 2,404 to 5,234 s each on 4 vCPUs (AMD EPYC, Intel Xeon).", "r²SCAN relaxation, 128 runs (160 atoms): 104 to 851 s each on 16 vCPUs (AMD EPYC, Intel Xeon).", "HSE06 single point, 4 runs (160 atoms): 372 to 573 s each on 16 vCPUs (AMD EPYC, Intel Xeon)."]}